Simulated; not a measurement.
{"formula": "Ni15ZnGe4", "space_group": "P4/mmm", "property": "electric field gradients and quadrupole couplings", "method": {"name": "r²SCAN", "program": "our DFT code", "known_error": "In our tests on 74 crystals, none a known magnet or with a U, 83 quadrupole couplings lay typically 10% from the measured ones, but small ones can be far off, and in four salts with nearly degenerate d orbitals Fe's Mössbauer splittings were mostly 1.6 to 3 times too large."}, "notes": ["The gradients are for atoms at rest. Vzz is the tensor's principal value of largest size. A coupling is the size of eQVzz/h, for the isotope's tabulated quadrupole moment Q (Stone, IAEA, INDC(NDS)-0833, 2021). A site's number counts its element's sites in the structure's order.", "The gradients are those of the magnetic state, whose order, uneven filling of the orbitals or slight distortion can give a site a gradient or an asymmetry that the structure's symmetry forbids. Where it makes a site's atoms differ, the largest is given. An NQR line leaves out the hyperfine field of that order, which would split it.", "The remaining notes are on the crystal's structure and ground state.", "r²SCAN can give a metal moments that are too large, or that the real one lacks, and can choose the wrong order."], "caution": "Some of these results are doubtful; see the notes after them.", "values": {"sites": {"Ni1": {"Vzz_1e21_V_per_m2": 0.61, "asymmetry": 0.0, "isotope": "61Ni", "quadrupole_coupling_size_MHz": 2.4, "highest_NQR_line_MHz": 1.2}, "Ni2": {"Vzz_1e21_V_per_m2": -4.82, "asymmetry": 0.05, "isotope": "61Ni", "quadrupole_coupling_size_MHz": 18.9, "highest_NQR_line_MHz": 9.44}, "Ni3": {"Vzz_1e21_V_per_m2": -4.14, "asymmetry": 0.0, "isotope": "61Ni", "quadrupole_coupling_size_MHz": 16.2, "highest_NQR_line_MHz": 8.1}, "Ni4": {"Vzz_1e21_V_per_m2": -4.87, "asymmetry": 0.0, "isotope": "61Ni", "quadrupole_coupling_size_MHz": 19.1, "highest_NQR_line_MHz": 9.53}, "Ni5": {"Vzz_1e21_V_per_m2": -1.77, "asymmetry": 0.29, "isotope": "61Ni", "quadrupole_coupling_size_MHz": 6.95, "highest_NQR_line_MHz": 3.52}, "Ni6": {"Vzz_1e21_V_per_m2": -4.49, "asymmetry": 0.04, "isotope": "61Ni", "quadrupole_coupling_size_MHz": 17.6, "highest_NQR_line_MHz": 8.8}, "Zn": {"Vzz_1e21_V_per_m2": 0.35, "asymmetry": 0.0, "Vzz_axis": "along c", "isotope": "67Zn", "quadrupole_coupling_size_MHz": 1.04, "highest_NQR_line_MHz": 0.311}, "Ge1": {"Vzz_1e21_V_per_m2": -0.03}, "Ge2": {"Vzz_1e21_V_per_m2": 0.1, "asymmetry": 0.0, "isotope": "73Ge", "quadrupole_coupling_size_MHz": 0.461, "highest_NQR_line_MHz": 0.077}}}, "structure": {"cell": {"a": 3.533, "c": 17.677}, "sites": [["Ni", "1a", 0, 0, 0], ["Ni", "2e", 0, 0.5, 0.5], ["Ni", "2g", 0, 0, 0.2013], ["Ni", "2g", 0, 0, 0.4003], ["Ni", "4i", 0, 0.5, 0.1005], ["Ni", "4i", 0, 0.5, 0.3001], ["Zn", "1c", 0.5, 0.5, 0], ["Ge", "2h", 0.5, 0.5, 0.1982], ["Ge", "2h", 0.5, 0.5, 0.3998]], "relaxed_in": "r²SCAN", "starting_structure": "a calculated one from the Alexandria database"}, "ground_state": {"method": "r²SCAN", "program": "our DFT code", "energy_above_hull_meV_per_atom": 5, "magnetic_order": "ferromagnetic", "kind_of_order_is_decided_in_this_method": false}, "notes_on_the_results": {"notes": ["The gradient at Ni1, Ni2, Ni3, Ni4, Ni5 and Ni6 is less sure than the known error says. In our repeats of gradients over 0.3 × 10²¹ V/m² that passed our other checks, our DFT code's and VASP's sizes differed by over a quarter at 17 of 48 sites of Ni and 12 of 44 of Ir, against 4% of all others.", "At Ni1, Ni2, Ni3, Ni4, Ni5, Ni6, Ge1 and Ge2, a coarser mesh of k-points may change the gradient by up to a quarter, or by 0.04 × 10²¹ V/m² where it is small.", "At Ge1 the asymmetry comes out as 0.00, and 73Ge's coupling and highest NQR line as 0.141 and 0.024 MHz. Only Vzz is given as a value, and it shows only that the gradient is near zero, since in a metal so small a one may be mostly the k-mesh's noise.", "The remaining notes are on the crystal's structure and ground state.", "The magnetic order is undecided, since the lowest states are too close to rank with confidence."]}, "run_times": {"this_property": ["Our DFT code, r²SCAN single point with electric field gradients, 2 runs (20 atoms, spin-polarised): 4.4 min (392 k-points) and 9.0 min (900 k-points) on 16 vCPUs (Intel Xeon)."]}}